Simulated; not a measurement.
{"formula": "Ba3Bi2CdO9", "space_group": "P-3m1", "property": "orbital make-up of the electronic states", "method": {"name": "r²SCAN, with Löwdin's projections of the states", "program": "our DFT code", "known_error": "In our tests on 61 crystals, our DFT code and VASP agreed within 0.05 eV on a centre and 1 point on a share nine times in ten, but another choice of orbitals often changes a share by 10 to 60% of itself, and typically moves a centre by 0.1 eV, or by 0.3 for an early metal's d and 0.7 for a metal's p."}, "notes": ["Our DFT code projects the states on free atoms' orbitals, made orthogonal by Löwdin's method, and our own script averages over energy, so counts and shares are approximate.", "A shell's centre is the mean energy of the middle 80% of its filled states, over all its element's atoms, and its marks are the means around their 10% and 90% points. Its count includes its share of the bonds, so a formally empty shell has one too.", "What a shell has below the lowest energy that is counted, as in the 2s bands of N, O and F, is left out, so its count can be short.", "In our tests against measurement (in arXiv:1505.05245 and arXiv:2007.11150), r²SCAN put the d states of Zn and Cd 1.6 to 3.2 eV too high.", "Densities of states are of both spins, and are converged to about 5%, except beside narrow peaks and in dips. Those at the Fermi level are averaged over about 0.1 eV, so beside a steep edge they take in its tail.", "The rest of the states lies in shells that aren't named, such as most elements' outer s, or in no orbital, as between the atoms. Most metals' empty p shells aren't projected on, so their neighbours' counts and shares take in part of that weight.", "The empty d shell of Ba is projected on for the shares, and not for the counts.", "The d shell of Ba is wide enough to take in part of the neighbours' states, so its weight at the Fermi level can be too high.", "These states are calculated without spin–orbit coupling, which would split Ba 5p and Bi 6p."], "caution": "Some of these results are doubtful; see the notes after them.", "structure": {"cell": {"a": 6.045, "c": 7.436}, "sites": [["Ba", "1a", 0, 0, 0], ["Ba", "2d", "1/3", "2/3", 0.3427], ["Bi", "2d", "1/3", "2/3", 0.8299], ["Cd", "1b", 0, 0, 0.5], ["O", "3e", 0.5, 0, 0], ["O", "6i", 0.1706, 0.8294, 0.6774]], "relaxed_in": "r²SCAN", "starting_structure": "a calculated one from the Alexandria database"}, "values": {"filled_shells": {"Ba 5p": {"electrons_per_atom": 5.9, "centre_eV": -10.86, "lower_mark_eV": -11.1, "upper_mark_eV": -10.6}, "Bi 6s": {"electrons_per_atom": 0.9, "centre_eV": -8.73, "lower_mark_eV": -9.9, "upper_mark_eV": -5.5}, "Bi 6p": {"electrons_per_atom": 1.1, "centre_eV": -3.94, "lower_mark_eV": -6.8, "upper_mark_eV": -1.8}, "Cd 4d": {"electrons_per_atom": 9.9, "centre_eV": -6.22, "lower_mark_eV": -6.7, "upper_mark_eV": -4.2}, "O 2p": {"electrons_per_atom": 5.2, "centre_eV": -1.69, "lower_mark_eV": -4.9, "upper_mark_eV": -0.5}}, "states_at_the_fermi_level_per_eV_per_atom": 0.089, "mean_states_per_eV_per_atom_in_ranges_from_the_fermi_level": {"−1.5 to 0 eV": 1.13, "−0.3 to 0 eV": 0.44, "0 to 0.3 eV": 0.022, "0 to 1.5 eV": 0.029}, "shares_at_the_fermi_level_percent": {"O 2p": 84, "Cd 4d": 9, "Bi 6s": 1, "Bi 6p": 1, "the rest": 4}, "states_at_the_fermi_level_per_eV_per_atom_of_its_element": {"Ba 5d": 0.002, "Bi 6s": 0.008, "Bi 6p": 0.006, "Cd 4d": 0.12, "O 2p": 0.12}}, "ground_state": {"method": "r²SCAN", "program": "our DFT code", "energy_above_hull_meV_per_atom": 5, "magnetic_order": "none"}, "notes_on_the_results": {"notes": ["Energies are from the Fermi level, and states are counted down to −12 eV, or −17 for Ba 5p, Bi 6s and Cd 4d. A shell may have gaps between its marks, so its centre is a mean and needn't be a level. Weight in a distant band can pull a mark far out, and the centre too.", "Averaged over about 0.1 eV, the curve that gives the ranges' means has 0.167 at its own Fermi level, so the figures at the Fermi level depend much on how the states are smeared and sampled.", "Within 1.5 eV of the Fermi level the density of states, per eV and atom and averaged over about 0.1 eV, is highest (1.73) at the lower end of that range. Within 1.5 eV of the Fermi level it is lowest (0.014) at +0.25 eV.", "The remaining notes are on the crystal's structure and ground state.", "The ground state's bands, in r²SCAN, touch or overlap only slightly, and that functional can close a real gap."]}, "run_times": {"this_property": ["Our DFT code, r²SCAN single point with density of states, 2 runs (15 atoms, 245 k-points, 1,521-point k-mesh for the density of states): 28 to 31 s each on 16 vCPUs (Intel Xeon).", "Of these, the runs added for the analysis of the shells (methods run: r²SCAN) used 8.3 vCPU-minutes.", "Of these, the runs added for the analysis of the Fermi level (methods run: r²SCAN) used 7.5 vCPU-minutes.", "A calculation may also rest on runs that weren't added for it."]}}